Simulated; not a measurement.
{"formula": "Mn2Pd6Au", "space_group": "Fmmm", "property": "Mössbauer parameters", "of": {"nucleus": "197Au"}, "method": {"name": "r²SCAN", "program": "dft", "known_error": "Those of linear gold(I) were 11 to 38% too small, and those of square-planar gold(III) up to 1.9 mm/s off, most of all where the measured one is near zero. These runs use the DFT code's usual PAW data, as the ground state did."}, "notes": ["The hyperfine field rests on the calculated magnetic order, leaves out its orbital and dipolar parts, which can be as large, and isn't given as a value. It has hardly been tested at this nucleus, and may be several times off.", "Spin–orbit coupling is left out, which can move the gradients at and beside Au. In our tests it moved some heavy elements' by next to nothing, and Bi's in Bi₂Se₃ by over half.", "The gradients are those of the magnetic state, whose order, uneven filling of the orbitals or slight distortion can give a site a gradient or an asymmetry that the structure's symmetry forbids.", "The remaining notes are on the crystal's structure and ground state.", "r²SCAN can give a metal moments that are too large, or that the real one lacks, and can choose the wrong order."], "structure": {"cell": {"a": 4.012, "b": 11.347, "c": 11.969}, "sites": [["Mn", "8i", 0, 0, 0.3363], ["Pd", "8h", 0, 0.3328, 0], ["Pd", "16m", 0, 0.1622, 0.1702], ["Au", "4a", 0, 0, 0]], "relaxed_in": "r²SCAN", "starting_structure": "a calculated one from the Alexandria database"}, "values": {"sites": {"Au": {"isomer_shift_mm_per_s": null, "quadrupole_splitting_mm_per_s": -0.78, "Vzz_1e21_V_per_m2": -7.34, "asymmetry": 0.15, "Vzz_axis": "along b", "contact_hyperfine_field_T": null}}}, "ground_state": {"method": "r²SCAN", "program": "dft", "energy_above_hull_meV_per_atom": 14, "magnetic_order": "antiferromagnetic"}, "notes_on_the_results": {"notes": ["The parameters are for atoms at rest. Velocities are for the γ ray of 77.3 keV. The splitting has the sign of eQVzz, for the ground level's tabulated quadrupole moment Q of +547 mb (Stone, IAEA, INDC(NDS)-0833, 2021).", "At Au the isomer shift comes out as +2.44 mm/s.", "At Au the calculation gives a contact hyperfine field of zero.", "By Löwdin's projections in the DFT code, Au's d orbitals hold 9.69 electrons, and dxy + dx²−y² − (dxz + dyz)/2 − dz² is −0.01, with z along the axis of Vzz. These counts move charge from anions to cations, so they compare only between sites with like neighbours, and to about 0.03 electron. A positive imbalance makes Vzz more positive, but uneven p orbitals, which aren't counted, often outweigh it.", "The isomer shift is against a source in Pt, from the density at the nucleus by a straight line that is fitted to the measured shifts of 12 sites. It misses those by nearly a fifth of their range, so the shift isn't given as a value."]}, "run_times": {"this_property": ["r²SCAN single point with electric field gradients (9 atoms, 3,000 k-points, spin-polarised): 3.8 min on 16 vCPUs (Intel Xeon).", "r²SCAN single point with electric field gradients on a coarser k-mesh as a check (9 atoms, 1,536 k-points, spin-polarised): 2.3 min on 16 vCPUs (Intel Xeon).", "r²SCAN single point (9 atoms, 648 k-points, spin-polarised): 74 s on 16 vCPUs (AMD EPYC).", "Together these used 2.0 vCPU-hours."]}}